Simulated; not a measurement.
{"formula": "KCdAuS2", "space_group": "P2/c", "property": "spin–orbit splittings at the band edges", "method": {"name": "r²SCAN with spin–orbit coupling", "program": "dft", "known_error": "In our tests on 11 semiconductors with no atom heavier than tellurium, r²SCAN's split-off energies were typically 5% under the measured ones (in Carrier and Wei, arXiv:cond-mat/0403409), while its gaps are usually too narrow, and its spin splittings have had only one test against measurement (Sakano et al., arXiv:1205.3005)."}, "notes": ["The bands, and so the gap, were made self-consistent with spin–orbit coupling, with no atom moved.", "The crystal has an inversion, which with time reversal keeps every level twofold, so no band's spins are split.", "Coordinates of k are in the reciprocal axes of the conventional cell.", "The remaining notes are on the crystal's structure and ground state.", "The gap in r²SCAN+rVV10 is typically 20 to 30% too narrow, by our tests."], "values": {"r²SCAN_gap_without_the_coupling_eV": 2.41, "r²SCAN_gap_with_the_coupling_eV": 2.34, "valence_top_at": "zone-boundary point k = (0.5, 0.5, 0)", "conduction_bottom_at": "near k = (0, 0.1, 0)", "valence_spin_splitting_meV": 0, "valence_spin_splitting_coefficient_α_eV_Å": 0, "conduction_spin_splitting_meV": 0, "conduction_spin_splitting_coefficient_α_eV_Å": 0}, "structure": {"cell": {"a": 6.942, "b": 5.312, "c": 7.097, "beta": 104.9}, "sites": [["K", "2e", 0, 0.3026, 0.25], ["Cd", "2f", 0.5, 0.9847, 0.25], ["Au", "2b", 0.5, 0.5, 0], ["S", "4g", 0.2563, 0.192, 0.9467]], "relaxed_in": "r²SCAN+rVV10", "starting_structure": "a calculated one from the Alexandria database"}, "ground_state": {"method": "r²SCAN+rVV10", "program": "dft", "energy_above_hull_meV_per_atom": 6, "magnetic_order": "none"}, "notes_on_the_results": {"notes": ["Without the coupling, neither edge is a threefold level that lies clear of the other bands, so no split-off energy is given."]}, "run_times": {"this_property": ["r²SCAN single point, 2 runs (10 atoms): 5 s (40 k-points) and 14 s (168 k-points) on 4 vCPUs (AMD EPYC).", "r²SCAN single point with band energies (10 atoms, 40 k-points, bands at 102 k-points): 11 s on 16 vCPUs (Intel Xeon).", "r²SCAN single point with band energies, 2 runs (10 atoms, 40 k-points): 8 s (bands at 34 k-points) and 14 s (bands at 37 k-points) on 4 vCPUs.", "r²SCAN+SOC single point with band energies (10 atoms, 40 k-points, with a search for the band edges over many further k-points): 16 s on 16 vCPUs (Intel Xeon).", "Together these used 9.9 vCPU-minutes."]}}